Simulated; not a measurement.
{"formula": "TiSi2", "space_group": "Fddd", "property": "phonon spectrum", "method": {"name": "harmonic phonons by finite displacements in r²SCAN", "program": "The DFT code for the forces and phonopy 4.13 for the interpolation, with our own scripts for the force constants and sums", "known_error": "In our tests on crystals that r²SCAN makes metals without moments, the entropy at 298 K was typically 2% from the measured one and at worst 13% too low (13 crystals), the highest optical frequency at Γ, without any longitudinal shift, typically 4% and at worst 14% (14), and the zone's boundary wasn't tested."}, "notes": ["The force constants are from frozen waves at 5 distinct wavevectors, on a superlattice that is at least 9 Å across.", "The electrons are smeared by 0.15 eV, which weakens any anomaly that comes from the Fermi surface.", "On a superlattice under 10 Å across the displacements may be off by 5% or more, since it has few of the long waves on which they rest.", "The sums over the modes are given whether or not the crystal survives to each temperature, and leave out anharmonicity, thermal expansion and the electrons' part.", "The k-points can move a metal's low modes far: in our tests a denser mesh raised one by half in one metal, and made a large imaginary one real in another.", "An instability that the Fermi surface causes between the calculated wavevectors could be missed, as could a weak one to a uniform strain.", "The Debye temperature is that of a Debye spectrum with the same mean frequency, and can lie far from the usual one, which rests on the sound waves.", "The dispersion's lines are in the reciprocal axes of the conventional cell, and run from Γ up to the wave that doubles the primitive cell. A point with * is interpolated, which is least sure for the lowest branches, and can make a real mode imaginary. On a superlattice under 10 Å across, a low mode with * can be off by half or more, as one was in our test of HfVGe.", "Wavevectors q are in the reciprocal axes of the conventional cell.", "The remaining notes are on the crystal's structure and ground state.", "A real form can lie above another if it is made at high pressure or temperature. DFT can also misrank two forms, as r²SCAN puts rutile above anatase, and hcp Co above bcc."], "values": {"has_imaginary_modes": false, "highest_frequency_cm-1": 443, "optical_frequencies_at_gamma_cm-1": [197, 199, 214, 234, 252, 264, 269, 291, 306, 309, 342, 381, 391, 414, 443], "frequencies_at_zone_boundary_cm-1": {"q = (0, 0, 1)": [124, 124, 224, 224, 230, 230, 268, 268, 307, 307, 320, 320, 339, 339, 358, 358, 373, 373], "q = (0, 1, 0)": [145, 145, 182, 182, 220, 220, 252, 252, 263, 263, 277, 277, 310, 310, 398, 398, 428, 428], "q = (1/2, 1/2, 1/2)": [175, 199, 199, 211, 222, 224, 229, 249, 297, 300, 307, 313, 321, 324, 349, 383, 410, 412], "q = (1, 0, 0)": [207, 207, 209, 209, 238, 238, 270, 270, 278, 278, 331, 331, 332, 332, 359, 359, 366, 366]}, "dispersion_cm-1": {"(ζ, 0, 0)": {"ζ = 0": [0, 0, 0, 197, 199, 214, 234, 251, 264, 269, 291, 306, 309, 342, 381, 391, 414, 443], "ζ = 1/4*": [89, 92, 143, 207, 213, 216, 226, 257, 274, 282, 282, 303, 314, 336, 380, 387, 409, 439], "ζ = 1/2*": [160, 160, 200, 213, 245, 248, 251, 255, 277, 290, 292, 294, 320, 327, 370, 373, 396, 424], "ζ = 3/4*": [196, 197, 208, 215, 218, 270, 274, 277, 277, 281, 307, 308, 324, 337, 353, 363, 375, 399], "ζ = 1": [207, 207, 209, 209, 238, 238, 270, 270, 278, 278, 331, 331, 332, 332, 359, 359, 366, 366]}, "(0, ζ, 0)": {"ζ = 0": [0, 0, 0, 197, 199, 214, 234, 251, 264, 269, 291, 306, 309, 342, 381, 391, 414, 443], "ζ = 1/4*": [46, 60, 86, 188, 203, 223, 229, 246, 258, 272, 290, 305, 312, 338, 383, 393, 414, 442], "ζ = 1/2*": [88, 113, 164, 175, 214, 216, 234, 235, 246, 271, 293, 298, 314, 329, 388, 398, 416, 440], "ζ = 3/4*": [121, 154, 162, 201, 220, 222, 233, 243, 245, 262, 284, 301, 304, 319, 394, 401, 421, 435], "ζ = 1": [145, 145, 182, 182, 220, 220, 252, 252, 263, 263, 277, 277, 310, 310, 398, 398, 428, 428]}, "(0, 0, ζ)": {"ζ = 0": [0, 0, 0, 197, 199, 214, 234, 251, 264, 269, 291, 306, 309, 342, 381, 391, 414, 443], "ζ = 1/4*": [41, 53, 100, 191, 212, 226, 227, 266, 267, 270, 291, 298, 306, 347, 378, 388, 410, 439], "ζ = 1/2*": [78, 99, 187, 192, 225, 230, 256, 260, 276, 285, 289, 290, 311, 351, 372, 379, 399, 425], "ζ = 3/4*": [107, 125, 203, 216, 245, 249, 251, 272, 281, 291, 305, 315, 319, 349, 363, 366, 382, 399], "ζ = 1": [124, 124, 224, 224, 230, 230, 268, 268, 307, 307, 320, 320, 339, 339, 358, 358, 373, 373]}}, "density_of_states": {"bin_width_cm-1": 25, "percent_of_modes": [0, 0, 0, 1, 1, 2, 4, 7, 12, 12, 10, 11, 12, 6, 5, 9, 6, 2]}, "mean_frequency_cm-1": 281, "mean_frequency_by_element_cm-1": {"Ti": 282, "Si": 280}, "debye_temperature_of_the_mean_frequency_K": 539, "widest_gap_cm-1": 0, "zero_point_energy_meV_per_atom": 52.3, "vibrational_free_energy_meV_per_atom": {"50 K": 52, "100 K": 51, "200 K": 43, "298 K": 26, "600 K": -65, "1000 K": -244}, "vibrational_entropy_J_per_K_mol_atoms": {"50 K": 0.4, "100 K": 3.3, "200 K": 12.5, "298 K": 20.4, "600 K": 36.4, "1000 K": 48.8}, "isochoric_heat_capacity_J_per_K_mol_atoms": {"50 K": 1.4, "100 K": 8.3, "200 K": 17.8, "298 K": 21.3, "600 K": 24.0, "1000 K": 24.6}, "isochoric_specific_heat_at_298_K_J_per_g_K": 0.614, "mean_on_site_force_constant_N_per_m": {"Ti": 241, "Si": 140}, "rms_displacement_along_one_axis_at_298_K_Å": {"Ti": 0.055, "Si": 0.07}, "rms_displacement_along_one_axis_at_0_K_Å": {"Ti": 0.037, "Si": 0.049}, "rms_displacement_by_axis_at_298_K_Å": {"Ti": {"a": 0.052, "b": 0.059, "c": 0.053}, "Si": {"a": 0.069, "b": 0.077, "c": 0.064}}}, "measured": ["Measured: Debye temperature 662 K (single crystal, calorimetric, T^3 term of the specific heat).", "Measured: Debye temperature 727 K (single crystal, from elastic constants, Hill average of Nakamura's measured single-crystal elastic constants).", "Measured: heat capacity 65.49 J/(mol K) (298 K).", "Measured: heat capacity 65.5 J/(mol K) (298.15 K).", "Measured: standard entropy 61.086 J/(mol K) (298 K).", "Measured: standard entropy 61.086 J/(mol K), or 20.362 J/(K·mol of atoms) (298 K).", "Measured: standard entropy 61.1 J/(mol K), or 20.4 J/(K·mol of atoms) (298.15 K)."], "structure": {"origin_choice": 2, "cell": {"a": 4.779, "b": 8.24, "c": 8.514}, "sites": [["Ti", "8a", 0.125, 0.125, 0.125], ["Si", "16f", 0.125, 0.4624, 0.125]], "relaxed_in": "r²SCAN", "starting_structure": "a measured one from the Crystallography Open Database"}, "ground_state": {"method": "r²SCAN", "program": "dft", "energy_above_hull_meV_per_atom": 23, "magnetic_order": "none"}, "notes_on_the_results": {"notes": ["The zone's boundary is listed only where a wave doubles the cell. The softest mode there has 62% of its kinetic energy on Si and 38% on Ti, and moves the atoms mostly along b. Si moves furthest.", "The spectrum has no gap wider than 6 cm⁻¹.", "The remaining notes are on the crystal's structure and ground state.", "The crystal lies 23 meV per atom above another structure of this formula, one from the Materials Project in space group Cmcm."]}, "run_times": {"this_property": ["r²SCAN single point (6 atoms, 1,080 k-points): 5 s on 4 vCPUs (AMD EPYC).", "r²SCAN single point, 24 runs: from 7 s (6 atoms, 1,080 k-points) to 32 s (12 atoms, 540 k-points) on 16 vCPUs, summing to 8.1 min.", "phonopy, phonon spectrum and thermal properties from given force constants (6 atoms): 2 s on 4 vCPUs (AMD EPYC).", "phonopy, phonon density of states from given force constants (6 atoms): 2 s on 4 vCPUs (AMD EPYC).", "phonopy, phonon dispersion from given force constants (6 atoms): 2 s on 4 vCPUs (AMD EPYC).", "Together these used 2.2 vCPU-hours."]}}